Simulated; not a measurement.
{"material": "amorphous SiO₂/largely crystalline HfO₂ with an oxide layer of 50% Ta and 50% Zr, at 10.9×10¹⁴ cations/cm²", "family": "thinner and thicker dipole layers between amorphous silica and largely crystalline hafnia", "design": {"dopant": "Ta", "codopant": "Zr", "share": 50, "cations": 12}, "added_cations_1e14_per_cm2": {"Ta": 5.44, "Zr": 5.44}, "method": "Learned potentials made this structure. NEP89 quenched the two films, and PET-MAD relaxed them, and then, with every mass set to 25 u, melted the middle of the stack at 5000 K, held it at 3200 K for 4.5 ps, cooled it to 1400 K in 9 ps and then to 100 K, and relaxed it. r²SCAN at 500 eV (PAW, Γ point, dipole correction) then relaxed it for up to 12 steps, towards 0.12 eV/Å. Atoms tagged 0 stayed where the potentials put them, and those tagged 2 moved as one body. The undoped stacks' and crystalline oxides' values were calculated beforehand in the DFT code, with the same PAW files. A threshold shift is the vacuum step of a blank, which is the same stack with a layer of HfO₂, less this stack's. The blank's layer has as many cations as this one. What HSE06 adds to the blank is taken from a blank with eight. No cell was tested for whether bonds still join the silica to the hafnia.", "check_against_measurements": "At this dose the method failed its check. With La, Al and Y, mean shifts from the blank were 0.37 V off, where predicting no shift gives 0.29, though the three came out in the measured order. From the stack with no layer, which wasn't the check's zero, they were 0.20 V off. The measured values were interpolated or scaled from other doses, and the other elements and quantities are unchecked at this one. Measured with Ta alone, in other stacks: about +0.1 V from a cap of unknown dose (Sato et al., VLSI Symposium 2008). No measured shift was compared for Zr.", "limits": "There is no silicon channel, gate metal or fixed charge, and the layer was put at the interface by hand. The potentials have no explicit long-range electrostatics. PET-MAD's energies favour large dipoles more than r²SCAN's do, so it probably exaggerates differences between layers. The slab's free faces can set its gap. The melt's height is fixed by an assumed volume for each oxide, which the added thickness mostly repeats.", "note": "This is one small glass. Its step scatters from glass to glass by 0.6 to 1.2 V, depending on the layer, so only the mean of many is a prediction. A state's shares are as the DFT code divides it among the atoms, and another division would give other shares.", "zero_of_the_shifts": "The blank only adds HfO₂ to HfO₂, which should shift nothing, yet its vacuum step lies 0.41 ± 0.05 V from that of the stack with no layer, for an unknown cause. So the zero of these shifts is unsure by about that much, and those from the blank were mostly more negative than the measured ones. This layer's mean shift is negative from the blank and positive from the stack with no layer, so the calculation doesn't show which way it moves a threshold.", "threshold_shift_of_all_cells_V": {"mean": -0.177, "standard_error": 0.065, "cells": 128, "mean_from_the_stack_with_no_layer": 0.232}, "r2SCAN": {"vacuum_step_hafnia_less_silica_eV": -1.013, "slab_gap_eV": 4.017, "highest_filled_state_shares": {"O": 0.95, "Si": 0.0, "Hf": 0.03, "Zr": 0.01, "Ta": 0.0}, "lowest_empty_state_shares": {"O": 0.32, "Si": 0.0, "Hf": 0.09, "Zr": 0.38, "Ta": 0.2}, "threshold_shift_V": -0.735, "largest_force_left_eV_per_angstrom": 0.329, "dopants": {"Ta": {"effective_coordination_number": 5.23, "oxygen_bond_angstrom": 1.945, "share_of_its_oxygens_on_Si": 0.14, "share_of_its_oxygens_on_Hf": 0.59}, "Zr": {"effective_coordination_number": 5.17, "oxygen_bond_angstrom": 2.076, "share_of_its_oxygens_on_Si": 0.24, "share_of_its_oxygens_on_Hf": 0.62}}, "Si_O_Si_bridges": 43, "oxygens_on_one_Si": 10, "O_O_bonds": 0}, "structure_from_the_learned_potentials": {"cell_angstrom": [10.5, 10.5, 31.0], "elements": "O Si O O O Si Si Si Si O O Si O O O O Si O O O O O O Si O Si O O O O O Si O O O O Si O O Si O O Si O Si Si O O O Si Si Si Si O Si Si O Si O O O Si Si O O O O O O O O O O Hf O O O Hf Hf Hf O O O Hf O O O O Hf Hf Hf Hf O Hf Hf O O O O O Hf Hf O O O Hf Hf Hf O O O O O O O Hf O O O O O O O Hf O O Hf Hf Hf O O Hf O O O O Hf O O O O O O Hf O Zr Ta Zr O Ta O O O O O O O O O O O O Zr Ta O O O O O Zr O O O O Ta O Ta O Zr Ta O Zr O", "tags": "100111011111110000011000110101110111101010111000010100011101000001110001222211122121211111112122112221212221222211121112211212122111221122112212111111111111111111111111111111111111111", "positions_angstrom": [[3.599, 8.044, 11.92], [4.524, 10.298, 5.903], [1.972, 4.996, 6.449], [3.216, 0.152, 9.706], [4.206, 5.398, 10.678], [4.327, 6.132, 14.775], [3.104, 3.962, 7.019], [2.401, 8.747, 12.868], [5.2, 8.275, 11.497], [1.202, 9.094, 9.63], [0.713, 4.926, 17.165], [1.786, 10.382, 10.408], [3.988, 1.26, 12.578], [10.177, 4.662, 10.834], [4.598, 0.019, 7.541], [3.506, 0.895, 5.239], [0.924, 6.164, 6.914], [7.426, 4.479, 6.296], [9.435, 8.549, 8.613], [2.951, 3.638, 12.122], [5.688, 9.273, 12.699], [1.912, 10.171, 6.844], [0.801, 6.593, 8.483], [9.848, 1.529, 6.247], [1.92, 10.039, 11.985], [0.021, 6.042, 11.586], [3.828, 8.836, 5.678], [9.797, 1.235, 12.301], [4.62, 3.964, 6.352], [3.695, 5.86, 13.324], [5.486, 3.298, 12.774], [0.217, 7.88, 9.298], [3.237, 8.404, 8.197], [3.027, 9.226, 14.331], [9.208, 6.35, 12.667], [1.615, 5.864, 11.813], [4.267, 2.693, 11.901], [7.57, 10.186, 7.496], [8.824, 2.578, 10.346], [2.565, 8.672, 6.723], [7.714, 8.158, 14.099], [9.697, 3.078, 6.654], [9.704, 1.284, 10.678], [6.368, 7.07, 11.719], [7.504, 5.966, 12.265], [2.15, 1.126, 6.122], [9.974, 0.565, 7.56], [9.91, 5.659, 6.53], [6.497, 2.114, 6.883], [4.628, 4.292, 9.482], [7.138, 0.727, 6.312], [6.215, 8.718, 14.176], [8.919, 4.444, 7.002], [8.658, 4.427, 8.62], [4.135, 9.626, 8.826], [8.787, 4.169, 10.183], [5.16, 8.912, 9.959], [3.113, 5.246, 11.944], [6.092, 4.233, 8.498], [0.765, 1.143, 10.223], [2.488, 2.455, 7.018], [8.942, 10.105, 8.378], [6.124, 3.7, 6.955], [1.508, 7.546, 6.24], [8.492, 1.073, 5.468], [7.626, 4.952, 10.992], [8.854, 0.124, 9.922], [10.206, 7.329, 10.699], [3.309, 4.565, 8.484], [6.03, 0.002, 5.367], [0.724, 1.404, 5.39], [4.647, 2.865, 10.3], [3.647, 2.76, 23.943], [5.398, 3.876, 24.224], [0.151, 5.286, 23.742], [5.391, 5.247, 25.693], [1.884, 9.347, 22.056], [7.262, 0.245, 21.647], [7.054, 5.518, 21.542], [7.15, 1.293, 25.333], [7.148, 0.037, 23.752], [0.209, 0.853, 17.414], [1.896, 10.497, 25.705], [5.93, 0.69, 17.12], [7.145, 8.01, 23.934], [5.369, 9.768, 22.054], [1.84, 1.384, 22.02], [1.944, 7.203, 18.166], [1.857, 8.106, 20.162], [3.525, 0.131, 21.67], [0.134, 5.496, 21.617], [5.243, 2.904, 19.727], [3.636, 5.287, 23.742], [8.988, 2.786, 20.448], [8.901, 3.875, 24.227], [8.894, 5.25, 25.694], [3.726, 1.808, 20.56], [5.426, 6.738, 21.748], [8.903, 10.498, 25.704], [5.398, 10.498, 25.707], [5.395, 9.128, 24.234], [3.755, 5.548, 21.6], [3.644, 0.036, 23.75], [8.462, 0.753, 19.618], [0.15, 2.76, 23.944], [3.641, 6.538, 25.328], [1.898, 3.878, 24.23], [1.888, 2.826, 20.52], [0.149, 0.038, 23.746], [0.144, 8.012, 23.937], [5.401, 2.44, 25.753], [1.89, 7.691, 25.757], [8.949, 1.434, 22.018], [0.249, 1.652, 20.164], [2.057, 9.668, 17.783], [3.649, 1.291, 25.333], [8.871, 4.148, 22.067], [6.342, 1.781, 20.933], [4.615, 7.621, 17.8], [1.9, 2.44, 25.761], [5.396, 7.688, 25.755], [8.893, 6.689, 21.867], [6.517, 2.396, 18.166], [7.143, 6.541, 25.323], [5.044, 4.784, 15.27], [7.14, 5.286, 23.738], [3.175, 8.434, 16.659], [8.896, 9.128, 24.23], [0.15, 1.289, 25.334], [1.942, 4.168, 22.093], [3.775, 6.794, 19.918], [0.155, 0.256, 21.659], [7.152, 2.761, 23.94], [8.891, 7.69, 25.754], [7.301, 6.862, 19.946], [3.435, 4.314, 19.824], [1.894, 9.128, 24.231], [3.643, 8.011, 23.943], [5.481, 4.821, 18.211], [9.668, 10.109, 14.575], [1.894, 5.248, 25.704], [8.899, 2.441, 25.76], [9.005, 9.315, 22.074], [0.144, 6.542, 25.327], [3.222, 6.43, 15.962], [4.113, 0.611, 14.472], [2.572, 0.977, 17.384], [10.321, 6.615, 17.704], [9.086, 8.526, 18.38], [9.215, 10.437, 18.141], [7.974, 0.357, 16.864], [1.861, 6.672, 21.584], [3.546, 9.306, 20.112], [7.234, 9.15, 20.428], [9.028, 3.126, 18.276], [7.686, 2.097, 14.022], [5.323, 2.041, 15.322], [5.326, 4.177, 21.872], [0.145, 9.325, 20.152], [10.409, 6.81, 19.869], [1.854, 2.596, 18.274], [2.493, 1.458, 15.591], [9.73, 8.12, 14.211], [6.324, 3.568, 14.471], [5.833, 9.828, 18.515], [4.223, 1.662, 18.094], [1.015, 7.979, 13.228], [10.302, 7.538, 15.933], [10.278, 2.579, 15.18], [0.156, 3.039, 17.154], [5.235, 7.496, 14.726], [0.152, 4.098, 20.212], [7.281, 4.101, 19.978], [7.104, 5.164, 13.589], [7.363, 4.258, 17.863], [8.496, 5.739, 17.753], [8.83, 8.043, 20.466], [5.968, 10.058, 15.045], [3.661, 5.779, 18.174], [9.36, 1.38, 14.113], [7.454, 3.85, 16.048], [5.427, 8.333, 19.751], [4.075, 10.253, 16.517]]}, "structure_after_r2SCAN": {"cell_angstrom": [10.5, 10.5, 31.0], "elements": "O Si O O O Si Si Si Si O O Si O O O O Si O O O O O O Si O Si O O O O O Si O O O O Si O O Si O O Si O Si Si O O O Si Si Si Si O Si Si O Si O O O Si Si O O O O O O O O O O Hf O O O Hf Hf Hf O O O Hf O O O O Hf Hf Hf Hf O Hf Hf O O O O O Hf Hf O O O Hf Hf Hf O O O O O O O Hf O O O O O O O Hf O O Hf Hf Hf O O Hf O O O O Hf O O O O O O Hf O Zr Ta Zr O Ta O O O O O O O O O O O O Zr Ta O O O O O Zr O O O O Ta O Ta O Zr Ta O Zr O", "tags": "100111011111110000011000110101110111101010111000010100011101000001110001222211122121211111112122112221212221222211121112211212122111221122112212111111111111111111111111111111111111111", "positions_angstrom": [[3.763, 8.06, 11.784], [4.524, 10.298, 5.903], [1.972, 4.996, 6.449], [3.205, 0.152, 9.681], [4.328, 5.379, 10.609], [4.586, 6.112, 14.576], [3.104, 3.962, 7.019], [2.594, 8.732, 12.757], [5.35, 8.313, 11.368], [1.197, 9.098, 9.654], [1.183, 4.934, 16.806], [1.79, 10.394, 10.418], [4.177, 1.222, 12.386], [10.326, 4.622, 10.689], [4.598, 0.019, 7.541], [3.506, 0.895, 5.239], [0.924, 6.164, 6.914], [7.426, 4.479, 6.296], [9.435, 8.549, 8.613], [3.063, 3.602, 12.057], [5.829, 9.321, 12.573], [1.912, 10.171, 6.844], [0.801, 6.593, 8.483], [9.848, 1.529, 6.247], [2.05, 10.054, 11.976], [0.154, 5.969, 11.492], [3.828, 8.836, 5.678], [9.678, 0.964, 12.372], [4.62, 3.964, 6.352], [3.869, 5.861, 13.172], [5.616, 3.348, 12.546], [0.222, 7.886, 9.294], [3.237, 8.404, 8.197], [3.254, 9.179, 14.21], [9.406, 6.228, 12.63], [1.748, 5.815, 11.686], [4.378, 2.676, 11.756], [7.57, 10.186, 7.496], [8.862, 2.569, 10.456], [2.565, 8.672, 6.723], [7.955, 8.082, 13.757], [9.697, 3.078, 6.654], [9.66, 1.21, 10.786], [6.536, 7.148, 11.534], [7.668, 6.076, 12.173], [2.15, 1.126, 6.122], [9.974, 0.565, 7.56], [9.91, 5.659, 6.53], [6.497, 2.114, 6.883], [4.658, 4.278, 9.418], [7.138, 0.727, 6.312], [6.49, 8.686, 13.968], [8.919, 4.444, 7.002], [8.658, 4.427, 8.62], [4.135, 9.626, 8.826], [8.878, 4.14, 10.168], [5.258, 8.968, 9.856], [3.234, 5.202, 11.85], [6.092, 4.233, 8.498], [0.731, 1.123, 10.311], [2.488, 2.455, 7.018], [8.942, 10.105, 8.378], [6.124, 3.7, 6.955], [1.508, 7.546, 6.24], [8.492, 1.073, 5.468], [7.777, 5.011, 10.951], [8.82, 0.122, 9.911], [10.245, 7.293, 10.688], [3.309, 4.565, 8.484], [6.03, 0.002, 5.367], [0.724, 1.404, 5.39], [4.65, 2.818, 10.15], [4.152, 2.986, 23.575], [5.902, 4.102, 23.856], [0.656, 5.513, 23.374], [5.896, 5.473, 25.325], [2.413, 9.541, 21.663], [7.739, 0.394, 21.297], [7.556, 5.7, 21.16], [7.655, 1.52, 24.966], [7.653, 0.263, 23.384], [0.661, 0.861, 17.131], [2.401, 10.723, 25.338], [6.324, 0.793, 16.771], [7.65, 8.237, 23.567], [5.888, 10.012, 21.786], [2.338, 1.555, 21.66], [2.391, 7.244, 17.874], [2.417, 8.332, 19.743], [4.063, 0.292, 21.316], [0.633, 5.681, 21.233], [5.736, 3.051, 19.384], [4.141, 5.513, 23.374], [9.488, 2.95, 20.087], [9.406, 4.101, 23.859], [9.399, 5.476, 25.326], [4.232, 1.978, 20.237], [5.931, 6.922, 21.356], [9.408, 10.724, 25.336], [5.903, 10.724, 25.339], [5.9, 9.354, 23.866], [4.243, 5.725, 21.218], [4.15, 0.262, 23.382], [8.945, 0.858, 19.148], [0.655, 2.986, 23.577], [4.146, 6.764, 24.96], [2.403, 4.104, 23.863], [2.375, 2.98, 20.183], [0.654, 0.264, 23.378], [0.649, 8.238, 23.57], [5.906, 2.666, 25.385], [2.395, 7.917, 25.389], [9.439, 1.6, 21.608], [0.734, 1.8, 19.805], [2.536, 9.709, 17.724], [4.154, 1.517, 24.966], [9.382, 4.346, 21.687], [6.872, 1.93, 20.535], [5.05, 7.695, 17.39], [2.405, 2.666, 25.393], [5.901, 7.914, 25.388], [9.367, 6.902, 21.519], [6.98, 2.476, 17.827], [7.648, 6.767, 24.955], [5.199, 4.743, 15.155], [7.645, 5.512, 23.37], [3.499, 8.455, 16.396], [9.401, 9.354, 23.862], [0.655, 1.515, 24.966], [2.435, 4.368, 21.725], [4.32, 6.893, 19.514], [0.662, 0.417, 21.286], [7.657, 2.987, 23.572], [9.396, 7.916, 25.386], [7.786, 6.997, 19.535], [3.879, 4.438, 19.458], [2.399, 9.354, 23.863], [4.148, 8.237, 23.576], [5.969, 4.907, 17.923], [10.005, 9.955, 14.509], [2.399, 5.474, 25.336], [9.404, 2.667, 25.392], [9.491, 9.519, 21.713], [0.649, 6.768, 24.959], [3.491, 6.471, 15.74], [4.42, 0.56, 14.237], [3.013, 1.001, 17.163], [10.804, 6.6, 17.419], [9.511, 8.705, 17.996], [9.549, 10.557, 17.633], [8.456, 0.749, 16.186], [2.361, 6.855, 21.134], [4.187, 9.412, 19.795], [7.684, 9.27, 20.12], [9.521, 3.229, 17.879], [7.813, 2.188, 13.783], [5.552, 2.031, 15.056], [5.826, 4.361, 21.474], [0.622, 9.398, 19.849], [10.809, 6.923, 19.503], [2.33, 2.662, 17.947], [2.816, 1.435, 15.367], [10.016, 8.056, 14.038], [6.52, 3.594, 14.217], [6.545, 9.812, 17.995], [4.693, 1.685, 17.808], [1.256, 7.891, 13.052], [10.798, 7.553, 15.707], [10.489, 2.501, 14.904], [0.651, 3.065, 16.776], [5.502, 7.475, 14.5], [0.654, 4.261, 19.839], [7.806, 4.239, 19.62], [7.13, 5.297, 13.453], [7.838, 4.341, 17.512], [8.946, 5.828, 17.328], [9.336, 8.243, 20.124], [6.368, 10.037, 14.842], [4.144, 5.812, 17.807], [9.346, 1.235, 14.253], [7.742, 3.963, 15.706], [6.001, 8.329, 19.284], [4.446, 10.269, 16.274]]}, "run_times": ["melt and quench of 2 cells with the learned potential PET-MAD, 64 runs (183 atoms): 2,191 to 5,471 s each on 4 vCPUs (AMD EPYC, Intel Xeon).", "r²SCAN relaxation, 128 runs (183 atoms): 156 to 1,100 s each on 16 vCPUs (AMD EPYC, Intel Xeon).", "HSE06 single point, 4 runs (183 atoms): 549 to 808 s each on 16 vCPUs (AMD EPYC)."]}